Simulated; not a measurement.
{"formula": "Cs2PuO2F4", "space_group": "C2/m", "property": "magnetic ground state among collinear orders", "method": {"name": "r²SCAN", "program": "dft", "known_error": "On compounds of Ce, Yb and the actinides in our tests, it told rightly whether a magnet has a net moment or is an antiferromagnet in 29 of 41, and gave moments to 30 of 43 that have no magnetic order."}, "notes": ["The moments are spins alone, and a site's is that within a sphere whose radius is about 0.4 of its atom's shortest bond.", "The values with spin–orbit coupling rest on a further run, with no atom moved and the spins started along c. All the others leave it out. A small change in an actinide's spin doesn't show that the coupling matters little.", "A partly filled 5f shell has several states in r²SCAN, and a calculation can end in one that is up to 0.1 eV per atom above the lowest, with another gap and another ranking of the magnetic orders.", "The moments on plutonium are the spins alone, without the orbital moment, which opposes the spin and is usually as large or larger. The real moments on plutonium, and their order, may be quite different, or they may vanish.", "r²SCAN puts the filled 5f levels of plutonium too high and the empty ones too low, so the real gap may be much wider than r²SCAN's, as it was by 1.5 to 2 eV in our tests of three dioxides."], "caution": "Some of these results are doubtful; see the notes after them.", "structure": {"cell": {"a": 11.014, "b": 6.705, "c": 4.931, "beta": 90.99}, "sites": [["Cs", "4i", 0.3391, 0, 0.7018], ["Pu", "2a", 0, 0, 0], ["O", "4i", 0.127, 0, 0.2253], ["F", "8j", 0.0916, 0.2423, 0.7823]], "relaxed_in": "r²SCAN", "starting_structure": "a calculated one, made by putting other elements into a structure from the Materials Project or the Crystallography Open Database and relaxing it with the learned potential PET-OMat"}, "values": {"magnetic_order": "ferromagnetic", "kind_of_order_is_decided_in_this_method": false, "net_moment_μB_per_formula_unit": 2.0, "magnetisation_T": 0.13, "site_moments_μB": {"Pu": 1.66, "O": -0.1}, "with_spin_orbit": {"sizes_of_spin_moments_μB": {"Pu": 1.53}, "net_spin_moment_μB_per_formula_unit": 1.87}, "without_it_on_the_same_k_points": {"sizes_of_spin_moments_μB": {"Pu": 1.66}, "net_spin_moment_μB_per_formula_unit": 2.0}}, "ground_state": {"method": "r²SCAN", "program": "dft", "energy_above_hull_meV_per_atom": 0}, "notes_on_the_results": {"notes": ["The lowest orders that were compared lie within 1 meV per magnetic atom of each other, so in this method the crystal would order only below about 10 K, if at all, unless other pairs of spins couple more strongly.", "The magnetic order is undecided, since the lowest states are too close to rank with confidence. One of them has opposed spins and no net moment, and the values are for another.", "This is the lowest state found from eight collinear starts. With the full k-points, and relaxed only where that promised a gain, the best other state, in which the share of Pu–Pu pairs that are opposed is none at 4.93 Å, half at 6.45 Å and all at 6.71 Å, lies within 0.1 meV per Pu of it."]}}